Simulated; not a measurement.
{"formula": "SrEuBr4", "space_group": "P2/m", "property": "relaxed structure and formation energy", "method": {"name": "r²SCAN+rVV10", "program": "dft", "known_error": "On layered crystals in our tests, it missed measured formation enthalpies by 0.08 eV per atom and volumes by 1.9% on average. Its competing phases and elements may have used any of our builds. Put on one zero, their energies agreed within 0.13 meV per atom in nine of ten, but about one magnetic run in fifty ended in another state."}, "notes": ["A learned potential took the relaxation's first steps, and DFT finished it. No distortion of lower symmetry was looked for, except any that an order of spins or orbitals brings, so the crystal may be unstable against one.", "The hull is built from a list of measured and predicted phases of these elements, in the same method. Most of those were relaxed by a learned potential and then loosely by DFT, which in a few left the potential's cell as it was.", "A label such as Br1 counts that element's sites, in the structure's order.", "Our list of phases has no other structure of this formula, so none was compared.", "r²SCAN can make the volume of a compound of divalent Eu 5% too small.", "r²SCAN+rVV10 can choose the wrong magnetic order, or give one to a crystal that really has none."], "caution": "Some of these results are doubtful; see the notes after them.", "values": {"formation_energy_eV_per_atom": -2.319, "energy_above_hull_meV_per_atom": 57, "cohesive_energy_eV_per_atom": 4.03, "band_gap_eV": 1.36, "gap_is_direct": true, "least_direct_gap_eV": 1.36, "density_g_per_cm3": 4.4, "volume_Å3_per_atom": 35.15, "magnetic_order": "ferromagnetic", "kind_of_order_is_decided_in_this_method": false, "net_moment_μB_per_formula_unit": 7.0, "dimensions_of_bonding": 2, "is_polar": false, "nearest_neighbours_Å": {"Eu–Br": 3.03, "Sr–Br": 3.05}, "neighbours": {"Sr": "6 Br (4 at 3.05 and 2 at 3.06 Å) [SrBr₆ octahedron, angles 81 to 99°]", "Eu": "6 Br (2 at 3.03 and 4 at 3.04 Å) [EuBr₆ octahedron, angles 82 to 98°]", "Br1": "2 Eu at 3.04 Å and 1 Sr at 3.06 Å", "Br2": "1 Eu at 3.03 Å and 2 Sr at 3.05 Å"}, "lowest_mixture_of_other_formulas": [{"formula": "EuBr2", "space_group": "P4/n", "share_of_atoms": 0.5, "formation_energy_eV_per_atom": -2.329, "structure_is_from": "the Materials Project"}, {"formula": "SrBr2", "space_group": "P4/n", "share_of_atoms": 0.5, "formation_energy_eV_per_atom": -2.424, "structure_is_from": "the Materials Project"}], "energy_above_that_mixture_meV_per_atom": 57}, "structure": {"cell": {"a": 6.329, "b": 4.603, "c": 7.979, "beta": 114.86}, "sites": [["Sr", "1a", 0, 0, 0], ["Eu", "1f", 0, 0.5, 0.5], ["Br", "2m", 0.2597, 0, 0.751], ["Br", "2n", 0.2592, 0.5, 0.2554]], "relaxed_in": "r²SCAN+rVV10", "before_relaxation": {"source": "a calculated one from the Alexandria database", "space_group": "P2/m", "cell": {"a": 7.143, "b": 4.583, "c": 7.948, "beta": 111.84}, "sites": [["Sr", "1a", 0, 0, 0], ["Eu", "1f", 0, 0.5, 0.5], ["Br", "2m", 0.2347, 0, 0.7427], ["Br", "2n", 0.2353, 0.5, 0.2481]]}}, "notes_on_the_results": {"notes": ["Through its 6 Br, Sr shares edges with 2 Sr and 4 Eu. Through its 6 Br, Eu shares edges with 4 Sr and 2 Eu.", "The strongest bonds, judged by their lengths, form layers, and the shortest contact between those is Br–Br at 3.81 Å.", "The formation energy is relative to fcc Sr (ferromagnetic in r²SCAN+rVV10, unlike the real metal; the moments lower that metal by about 8 meV per Sr atom), distorted bcc Eu (antiferromagnetic in r²SCAN+rVV10) and solid Br₂.", "The magnetic order is undecided, since the lowest states are too close to rank with confidence.", "The gap depends on the order: in r²SCAN+rVV10 and on the same k-points, another state, with opposed spins and no net moment, has a gap that is 0.11 eV wider.", "The band gap is direct, at Γ. Both edges of the gap belong to the majority spin. The valence bands are as high at the zone-boundary point k = (0.5, 0, −0.5), to within 0.01 eV. r²SCAN puts europium's filled 4f states too high, so the real gap may be much wider than r²SCAN's. Here k is in the reciprocal axes of the conventional cell."]}, "run_times": {"relaxation_and_ground_state": ["The learned potential PET-OMat, first guess at the structure, which DFT may not use (6 atoms): 8 s on 4 vCPUs (Intel Xeon).", "r²SCAN+rVV10 single point, 15 runs (spin-polarised): from 7 s (6 atoms, 48 k-points, light settings) to 23 s (6 atoms, 120 k-points, light settings) on 4 vCPUs (Intel Xeon), summing to 2.9 min.", "r²SCAN+rVV10 single point, 4 runs (spin-polarised, light settings): from 9 s to 15 s (both of those: 12 atoms, 60 k-points) on 16 vCPUs (Intel Xeon), summing to 52 s.", "r²SCAN+rVV10 relaxation, 6 runs (spin-polarised): from 8 s (6 atoms, 50 k-points, 2 steps) to 24 s (12 atoms, 96 k-points, 2 steps) on 16 vCPUs (Intel Xeon), summing to 99 s.", "r²SCAN+rVV10 single point with band energies, 2 runs (6 atoms, 192 k-points, spin-polarised): 13 s (bands at 121 k-points) and 23 s (bands at 32 k-points) on 16 vCPUs (Intel Xeon).", "Together these used 62 vCPU-minutes."]}}